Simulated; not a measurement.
{"formula": "ZrVO4", "space_group": "P2_1/c", "property": "magnetic ground state among collinear orders", "method": {"name": "r²SCAN+U (U = 1 eV on V)", "program": "dft", "known_error": "On oxides and halides with a U in our tests, it told rightly whether a magnet has a net moment or is an antiferromagnet in 158 of 184, missed measured ordered moments by 0.3 μB on average, and gave an order to 10 of 11 that really have none. Its competing phases and elements may have used any of our builds. Put on one zero, their energies agreed within 0.13 meV per atom in nine of ten, but about one magnetic run in fifty ended in another state."}, "notes": ["The moments are spins alone, and a site's is that within a sphere whose radius is about 0.4 of its atom's shortest bond.", "A label such as O2 counts that element's sites, in the structure's order.", "A U can give moments to a compound with one d electron that really has none, as it does the metal SrVO₃, and VO₂, whose ions really pair."], "caution": "Some of these results are doubtful; see the notes after them.", "values": {"magnetic_order": "antiferromagnetic", "kind_of_order_is_decided_in_this_method": true, "net_moment_μB_per_formula_unit": 0.0, "site_moments_μB": {"V": [0.83, -0.83], "O2": [0.04, -0.04]}, "list_of_orders": [{"order": "the ground state's order (spins opposed in none of the V–V pairs at 3.65 Å, none at 4.68 Å, all at 5.57 Å and none at 5.59 Å)", "energy_meV_per_magnetic_atom": -1.2}, {"order": "parallel spins", "energy_meV_per_magnetic_atom": 0}, {"order": "spins opposed in 1/4 of the V–V pairs at 3.65 Å, half at 4.68 Å, all at 5.57 Å and half at 5.59 Å", "energy_meV_per_magnetic_atom": 3.0}, {"order": "spins opposed in half of the V–V pairs at 3.65 Å, none at 4.68 Å, none at 5.57 Å and all at 5.59 Å", "energy_meV_per_magnetic_atom": 6.0}, {"order": "spins opposed in all of the V–V pairs at 3.65 Å, none at 4.68 Å, all at 5.57 Å and none at 5.59 Å", "energy_meV_per_magnetic_atom": 12.6}]}, "structure": {"cell": {"a": 5.568, "b": 4.684, "c": 5.591, "beta": 111.69}, "sites": [["Zr", "2a", 0, 0, 0], ["V", "2d", 0.5, 0, 0.5], ["O", "4e", 0.1617, 0.1743, 0.3641], ["O", "4e", 0.3677, 0.7141, 0.66]], "relaxed_in": "r²SCAN+U (U = 1 eV on V)", "starting_structure": "a calculated one from the Alexandria database"}, "ground_state": {"method": "r²SCAN+U", "program": "dft", "energy_above_hull_meV_per_atom": 92}, "notes_on_the_results": {"notes": ["By their coarse meshes of k-points, the list's energies can be several meV off.", "Another structure of this formula, one from Alexandria in space group P2/c, lies 86 meV per atom below the crystal.", "Spins are parallel out to 4.68 Å, and opposed in all of the V–V pairs at 5.57 Å and in none at 5.59 Å. The spins form alternating (100) layers, 5.2 Å apart.", "This is the lowest state found from 12 collinear starts. The list's distances and energies, per V, are from rougher runs with fewer k-points, on the structure relaxed from parallel spins. With the full k-points, and relaxed only where that promised a gain, this state lies 1.2 meV per V below parallel spins. Relaxing this order promised next to no gain, so its structure is the one to which the parallel start relaxed. The list leaves out further states, from +6.1 up.", "The electrons with a U may settle in several states, and this is the lowest that a search found in this cell."]}}